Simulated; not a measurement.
{"formula": "TaV5Pt2", "space_group": "P-4m2", "property": "optical response and colour of a metal", "method": {"name": "r²SCAN", "program": "dft", "known_error": "In our tests on 21 metals, its reflectance near 633 nm missed the measured one by 4 percentage points in the median, but by 19 to 28 in copper, TiN and AuAl₂, and in an earlier test by 38 in VN."}, "notes": ["The spectrum is that of independent particles, without local fields or spin–orbit coupling. The free electrons' damping isn't calculated, but taken as 0.1 eV. The transitions between bands are smeared by 0.1 eV, and their lifetimes, which would smooth peaks and dips, are left out.", "A reflectance is a flat surface's at normal incidence, and the colour is that of its mirror reflection in daylight. They and ε are means over polarisations. The film is free-standing and has that mean ε, and the sunlight is AM1.5G. The sphere is far smaller than the wavelength, and a value for a range is a mean over photon energy.", "These are the figures of the magnetic order that is given, and can change much with that order. The plasma energy and colour can be far off if the moments are false. Its magnetic order, with its orbitals, has less symmetry than the structure, and so adds to any difference between polarisations. Domains, or warmth, would average that part out.", "The lowest plasmon is taken as the first energy at which ε₁ rises through zero with an ε₂ under 2, or under 5 if that zero is sharp. The strongest peak of energy loss can lie far higher. Over 8 eV ε₁ often grazes zero, so the plasmon can be many eV wide, and another zero could have counted. Its energy hasn't been tested against measurement.", "The remaining notes are on the crystal's structure and ground state.", "r²SCAN can give a metal moments that are too large, or that the real one lacks, and can choose the wrong order."], "structure": {"cell": {"a": 4.854, "c": 4.917}, "sites": [["Ta", "1a", 0, 0, 0], ["V", "1d", 0, 0, 0.5], ["V", "4k", 0.2489, 0.5, 0.2565], ["Pt", "2g", 0, 0.5, 0.7475]], "relaxed_in": "r²SCAN", "starting_structure": "a calculated one from the Open Quantum Materials Database"}, "values": {"unscreened_plasma_energy_of_free_electrons_eV": 2.59, "least_unscreened_plasma_energy_over_polarisations_eV": 2.12, "polarisation_of_plasmon_and_onset": "along c", "lowest_plasmon_eV": 14.18, "interband_onset_eV": null, "reflectance_percent": {"450 nm": 62, "550 nm": 66, "633 nm": 67, "650 nm": 67}, "permittivity_at_633_nm": {"ε1": -7.1, "ε2": 39}, "interband_ε2": {"0.5 eV": 117, "0.75 eV": 69, "1 eV": 52, "1.25 eV": 49, "1.5 eV": 47, "2 eV": 37, "3 eV": 16, "5 eV": 11}, "plasmonic_quality_−ε1/ε2_at_633_nm": 0.18, "colour_CIELAB": {"L*": 85, "a*": -1, "b*": 4, "C*": 4}, "sunlight_absorbed_by_an_opaque_piece_percent": 35, "daylight_through_a_10_nm_film_percent": 13, "width_of_hyperbolic_range_eV": 0.0, "absorption_of_a_small_sphere_in_water_um2_per_um3": {"400 to 700 nm": 11, "700 to 1350 nm": 2.9}, "mean_interband_ε2_from_800_to_2500_nm": 61}, "ground_state": {"method": "r²SCAN", "program": "dft", "energy_above_hull_meV_per_atom": 10, "magnetic_order": "antiferromagnetic"}, "notes_on_the_results": {"notes": ["The free electrons' plasma energy is 2.59 eV (2.5 across c and 2.8 along c). The plasmon is given for light polarised along c, where the crystal conducts best. That polarisation's ε₁ first rises through zero at 0.20 eV, but with an ε₂ of 278 that is too damped to count as a plasmon. The lowest zero that is sharp, or has little loss, is the plasmon at 14.18 eV.", "For light polarised along c, the ε₂ of the transitions between bands is already over 1 at 0.3 eV, the lowest energy that is looked at, so no onset is given. A clear window, in which it stays under 1 just above the plasmon, is looked for only where the plasmon lies under 5 eV.", "At 633 nm, depending on the polarisation, the reflectance runs from 64 to 69%, a contrast of 5 points.", "The absorption of a small sphere of it in water has no strong, clear peak between 0.5 and 5 eV, but rises to 50 μm² per μm³ by 5 eV. The sphere's plasmon needs ε₁ near −3.5 and a small ε₂.", "From 0.45 eV to 1.04 eV, ε₁ is negative for one polarisation and positive for another, and that is the widest of several such stretches. But to count as hyperbolic it has to be larger in size than ε₂ in both, and no such range is 0.05 eV wide. Within that stretch it comes nearest at 0.84 eV, where ε is 10 + 58i across c and −9.1 + 71i along c."]}, "run_times": {"this_property": ["r²SCAN single point with independent-particle optics (8 atoms, 700 k-points, 175-point k-mesh for the optics, 135 bands, k·p interpolation between the k-points, spin-polarised): 88 s on 16 vCPUs (AMD EPYC)."]}}